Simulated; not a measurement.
{"formula": "La3Ni4P4O2", "space_group": "I4/mmm", "property": "optical response and colour of a metal", "method": {"name": "r²SCAN", "program": "dft", "known_error": "In our tests on 21 metals, its reflectance near 633 nm missed the measured one by 4 percentage points in the median, but by 19 to 28 in copper, TiN and AuAl₂, and in an earlier test by 38 in VN."}, "notes": ["The spectrum is that of independent particles, without local fields or spin–orbit coupling. The free electrons' damping isn't calculated, but taken as 0.1 eV. The transitions between bands are smeared by 0.1 eV, and their lifetimes, which would smooth peaks and dips, are left out.", "A reflectance is a flat surface's at normal incidence, and the colour is that of its mirror reflection in daylight. They and ε are means over polarisations. The film is free-standing and has that mean ε, and the sunlight is AM1.5G. The sphere is far smaller than the wavelength, and a value for a range is a mean over photon energy. The dip is the lowest clear local minimum from 390 to 750 nm, and its place is only rough.", "r²SCAN misplaces the f levels of La, so the transitions from or to them are unreliable.", "The lowest plasmon is taken as the first energy at which ε₁ rises through zero with an ε₂ under 2, or under 5 if that zero is sharp. The strongest peak of energy loss can lie far higher. Over 8 eV ε₁ often grazes zero, so the plasmon can be many eV wide, and another zero could have counted. Its energy hasn't been tested against measurement."], "caution": "Some of these results are doubtful; see the notes after them.", "values": {"unscreened_plasma_energy_of_free_electrons_eV": 3.7, "least_unscreened_plasma_energy_over_polarisations_eV": 0.32, "polarisation_of_plasmon_and_onset": "across c", "lowest_plasmon_eV": 15.6, "interband_onset_eV": null, "reflectance_percent": {"450 nm": 32, "550 nm": 30, "633 nm": 40, "650 nm": 43}, "permittivity_at_633_nm": {"ε1": 0.46, "ε2": 5.5}, "dip_in_reflectance": {"wavelength_nm": 580, "reflectance_percent": 28}, "interband_ε2": {"0.5 eV": 27, "0.75 eV": 21, "1 eV": 26, "1.25 eV": 16, "1.5 eV": 18, "2 eV": 5.5, "3 eV": 6.0, "5 eV": 5.8}, "colour_CIELAB": {"L*": 62, "a*": 7, "b*": -1, "C*": 7}, "sunlight_absorbed_by_an_opaque_piece_percent": 51, "daylight_through_a_10_nm_film_percent": 52, "width_of_hyperbolic_range_eV": 0.46, "absorption_of_a_small_sphere_in_water_um2_per_um3": {"400 to 700 nm": 23, "700 to 1350 nm": 9.9}, "mean_interband_ε2_from_800_to_2500_nm": 21}, "structure": {"cell": {"a": 3.963, "c": 27.062}, "sites": [["La", "2a", 0, 0, 0], ["La", "4e", 0, 0, 0.297], ["Ni", "8g", 0, 0.5, 0.0951], ["P", "4e", 0, 0, 0.1338], ["P", "4e", 0, 0, 0.4451], ["O", "4d", 0, 0.5, 0.25]], "relaxed_in": "r²SCAN", "starting_structure": "a calculated one from the Open Quantum Materials Database"}, "ground_state": {"method": "r²SCAN", "program": "dft", "energy_above_hull_meV_per_atom": 11, "magnetic_order": "none"}, "notes_on_the_results": {"notes": ["The free electrons' plasma energy is 3.70 eV (4.5 across c and 0.3 along c). The plasmon is given for light polarised across c, where the crystal conducts best. That polarisation's ε₁ first rises through zero at 1.80 eV, but with an ε₂ of 6.3 that is too damped to count as a plasmon. The lowest zero that is sharp, or has little loss, is the plasmon at 15.60 eV. By axis, the lowest plasmons are: none under 8 eV (a zero at 1.80 eV is too damped) across c and 2.10 eV (a zero at 1.12 eV is too damped) along c.", "Up to 8 eV, the mean ε₂ of the transitions between bands has local peaks of 7.7 at 2.6 eV and 7.8 at 7.1 eV. For light polarised across c, the ε₂ of the transitions between bands is already over 1 at 0.3 eV, the lowest energy that is looked at, so no onset is given. A clear window, in which it stays under 1 just above the plasmon, is looked for only where the plasmon lies under 5 eV.", "At 633 nm, by axis, ε is 2.3 + 7.1i across c and −3.2 + 2.5i along c. Depending on the polarisation, it reflects 31% across c and 59% along c, a contrast of 28 points.", "Between 0.5 and 5 eV, a small sphere of it in water absorbs with its most prominent peak at 1.96 eV, where its cross-section for each volume is 39 μm² per μm³ and ε is −3.2 + 2.5i for the polarisation that absorbs most. The sphere's plasmon needs ε₁ near −3.5 and a small ε₂.", "From 0.3 eV, the lowest energy that is looked at, to 0.76 eV the crystal is hyperbolic: ε₁ is negative for one polarisation and positive for another, and in both larger in size than ε₂. The loss matters least at 0.43 eV, where ε is −92 + 59i across c and 41 + 26i along c. Its upper end is set by the positive ε₁, and just beyond it ε is 30 + 30i along c.", "Along the direction that has next to no free electrons, ε₁ is negative near 1.7 eV, just above a strong transition between bands. Local fields would move that resonance up, and its lifetime, which the smearing here gives no far tail, would weaken it. So a contrast, a colour or a hyperbolic range that rests on it is unreliable."]}, "run_times": {"this_property": ["r²SCAN single point with independent-particle optics (13 atoms, 288 k-points, 192 bands, k·p interpolation between the k-points): 2.2 min on 4 vCPUs (AMD EPYC)."]}}